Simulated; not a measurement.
{"formula": "Ta5Nb2Pt", "space_group": "C2/m", "property": "orbital make-up of the electronic states", "method": {"name": "r²SCAN, with Löwdin's projections of the states", "program": "our DFT code", "known_error": "In our tests on 61 crystals, our DFT code and VASP agreed within 0.05 eV on a centre and 1 point on a share nine times in ten, but another choice of orbitals often changes a share by 10 to 60% of itself, and typically moves a centre by 0.1 eV, or by 0.3 for an early metal's d and 0.7 for a metal's p."}, "notes": ["Our DFT code projects the states on free atoms' orbitals, made orthogonal by Löwdin's method, and our own script averages over energy, so counts and shares are approximate.", "A shell's centre is the mean energy of the middle 80% of its filled states, over all its element's atoms, and its marks are the means around their 10% and 90% points. Its count includes its share of the bonds, so a formally empty shell has one too.", "Energies are from the Fermi level, and states are counted down to −12 eV, or −17 for Ta 5d and Nb 4d. A shell may have gaps between its marks, so its centre is a mean and needn't be a level. Weight in a distant band can pull a mark far out, and the centre too.", "Densities of states are of both spins, and are converged to about 5%, except beside narrow peaks and in dips. Those at the Fermi level are averaged over about 0.1 eV, so beside a steep edge they take in its tail.", "The rest of the states lies in shells that aren't named, such as most elements' outer s, or in no orbital, as between the atoms. Most metals' empty p shells aren't projected on, so their neighbours' counts and shares take in part of that weight.", "These states are calculated without spin–orbit coupling, which would split Pt 5d and Ta 5d."], "values": {"filled_shells": {"Ta 5d": {"electrons_per_atom": 4.0, "centre_eV": -1.92, "lower_mark_eV": -4.2, "upper_mark_eV": -0.4}, "Nb 4d": {"electrons_per_atom": 4.3, "centre_eV": -1.91, "lower_mark_eV": -4.3, "upper_mark_eV": -0.4}, "Pt 5d": {"electrons_per_atom": 8.8, "centre_eV": -4.11, "lower_mark_eV": -5.3, "upper_mark_eV": -2.0}}, "states_at_the_fermi_level_per_eV_per_atom": 0.77, "mean_states_per_eV_per_atom_in_ranges_from_the_fermi_level": {"−1.5 to 0 eV": 1.22, "−0.3 to 0 eV": 0.93, "0 to 0.3 eV": 0.74, "0 to 1.5 eV": 0.64}, "shares_at_the_fermi_level_percent": {"Ta 5d": 56, "Nb 4d": 24, "Pt 5d": 5, "the rest": 14}, "states_at_the_fermi_level_per_eV_per_atom_of_its_element": {"Ta 5d": 0.69, "Nb 4d": 0.75, "Pt 5d": 0.3}}, "structure": {"cell": {"a": 10.863, "b": 9.131, "c": 2.867, "beta": 99.56}, "sites": [["Ta", "2a", 0, 0, 0], ["Ta", "8j", 0.1266, 0.2485, 0.7404], ["Nb", "4i", 0.2511, 0, 0.4911], ["Pt", "2b", 0, 0.5, 0]], "relaxed_in": "r²SCAN", "starting_structure": "a calculated one from the Alexandria database"}, "ground_state": {"method": "r²SCAN", "program": "our DFT code", "energy_above_hull_meV_per_atom": 68, "magnetic_order": "none"}, "notes_on_the_results": {"notes": ["Within 1.5 eV of the Fermi level the density of states, per eV and atom and averaged over about 0.1 eV, is highest (1.68) at the lower end of that range. Within 1.5 eV of the Fermi level it is lowest (0.51) at +0.85 eV."]}, "run_times": {"this_property": ["Our DFT code, r²SCAN single point with density of states (8 atoms, 325 k-points, 2,300-point k-mesh for the density of states): 32 s on 16 vCPUs (AMD EPYC)."]}}